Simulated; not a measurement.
{"formula": "K3IrCl6", "space_group": "P2_1/c", "property": "band gap", "method": {"name": "HSE06, without phonons or spin–orbit coupling, but for the values that name the coupling", "program": "dft", "known_error": "We have no test on such crystals, and in our tests on nine compounds of Pd, Pt or Ir without moments, none an oxide, fluoride or chloride, HSE06 missed the measured gap by 0.3 eV on average, either way."}, "notes": ["If this gap lies between the filled and the empty d levels of Ir, excitations within that shell can absorb light far below it.", "The change that spin–orbit coupling makes to the gap is from HSE06 made self-consistent with it.", "HSE06's band edges weren't searched for again with the coupling, so its gap with that may really be narrower.", "Coordinates of k are in the reciprocal axes of the conventional cell."], "caution": "The crystal's structure or ground state is in some doubt; see the notes after the results.", "values": {"band_gap_eV": 3.57, "gap_type": "direct", "valence_top_at": "zone-boundary point k = (0.5, 0.5, −0.5)", "conduction_bottom_at": "zone-boundary point k = (0.5, 0.5, −0.5)", "least_direct_gap_eV": 3.57, "band_gap_with_spin_orbit_eV": 3.35, "least_direct_gap_with_spin_orbit_eV": 3.35}, "structure": {"cell": {"a": 12.433, "b": 7.405, "c": 11.755, "beta": 108.13}, "sites": [["K", "4e", 0.098, 0.0454, 0.3581], ["K", "4e", 0.3166, 0.5693, 0.2648], ["K", "4e", 0.3176, 0.0673, 0.1145], ["Ir", "2a", 0, 0, 0], ["Ir", "2d", 0.5, 0, 0.5], ["Cl", "4e", 0.0919, 0.2386, 0.6025], ["Cl", "4e", 0.1191, 0.0028, 0.8784], ["Cl", "4e", 0.124, 0.6893, 0.6419], ["Cl", "4e", 0.3504, 0.6934, 0.0053], ["Cl", "4e", 0.3586, 0.2066, 0.3965], ["Cl", "4e", 0.4999, 0.1315, 0.6827]], "relaxed_in": "r²SCAN+rVV10", "starting_structure": "a calculated one from the Materials Project"}, "ground_state": {"method": "r²SCAN+rVV10", "program": "dft", "energy_above_hull_meV_per_atom": 0, "band_gap_eV": 2.34, "band_gap_with_spin_orbit_eV": 2.11, "magnetic_order": "none"}, "notes_on_the_results": {"notes": ["The remaining notes are on the crystal's structure and ground state.", "The ground state's band edges weren't searched for again with spin–orbit coupling, so its gap with that may be too wide."]}, "run_times": {"this_property": ["HSE06 single point with band energies, 2 runs (40 atoms, 9 k-points): 25 s (bands at 1 k-point) and 40 s (bands at 7 k-points) on 32 vCPUs (AMD EPYC).", "HSE06+SOC single point with band energies (40 atoms, 9 k-points, bands at 1 k-point): 3.0 min on 32 vCPUs (AMD EPYC).", "Together these used 2.2 vCPU-hours."]}}